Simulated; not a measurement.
{"formula": "SrO3", "space_group": "Aea2", "property": "Pockels effect", "method": {"name": "r²SCAN perturbation theory for χ⁽²⁾, the Raman tensors, the Born charges and the vibrations at Γ, in a clamped cell at 0 K and at low optical frequency", "program": "The DFT code, with our own scripts for combining those by Veithen, Gonze and Ghosez's formula", "known_error": "In our tests on ten bulk crystals with gaps over 1.5 eV in r²SCAN, a main entry was typically 16% from the measured one and 0.6 to 1.3 times it, but three or four times off against films of AlN and GaN, and other entries were rougher."}, "notes": ["r is in Voigt's notation, with x, y and z along a, b and c. Symmetry gives the entries that aren't listed, and all change sign in the inverted crystal.", "Each largest value is over all polarisations of the light and directions of the field. The field's sense, which isn't given, is the one that makes r positive, and its parts' signs follow that.", "A field E changes the refractive index n by −n³rE/2.", "The remaining notes are on the crystal's structure and ground state.", "The gap in r²SCAN is typically 20 to 30% too narrow, by our tests."], "values": {"largest_r_pm_per_V": 2.99, "largest_n3r_pm_per_V": 13.7, "largest_n3r_over_the_permittivity_along_the_field_pm_per_V": 2.08, "of_the_largest_r": {"light_polarised": "at θ = 30° from z and φ = 0° from x", "field": "at θ = 50° from z and φ = 180° from x", "electrons_part_pm_per_V": 1.03, "ions_part_pm_per_V": 1.96, "clamped_permittivity_along_the_field": 10.4, "vibrations_that_give_most": [{"frequency_cm-1": 161, "part_pm_per_V": 1.34, "kinetic_energy": "90% on O"}, {"frequency_cm-1": 63, "part_pm_per_V": 0.8, "kinetic_energy": "52% on O and 48% on Sr"}, {"frequency_cm-1": 128, "part_pm_per_V": -0.61, "kinetic_energy": "51% on Sr and 49% on O"}]}, "of_the_largest_n3r_over_the_permittivity": {"light_polarised": "along c", "field": "along c", "refractive_index": 1.654, "r_pm_per_V": 2.83, "electrons_part_pm_per_V": 1.84, "ions_part_pm_per_V": 0.99, "clamped_permittivity_along_the_field": 6.17, "vibrations_that_give_most": [{"frequency_cm-1": 208, "part_pm_per_V": 0.72, "kinetic_energy": "66% on O and 34% on Sr"}, {"frequency_cm-1": 554, "part_pm_per_V": 0.18, "kinetic_energy": "100% on O"}]}, "r_pm_per_V": {"r33": 2.83, "r51": -2.65, "r42": -1.58, "r23": -1.26, "r13": -0.85}, "electrons_parts_pm_per_V": {"r33": 1.84, "r51": -0.28, "r42": -0.83, "r23": -0.76, "r13": -0.27}, "ions_parts_pm_per_V": {"r33": 0.99, "r51": -2.37, "r42": -0.75, "r23": -0.5, "r13": -0.58}, "refractive_indices_for_light_polarised": {"along a": 1.686, "along b": 1.73, "along c": 1.654}}, "structure": {"cell": {"a": 5.862, "b": 6.533, "c": 5.952}, "sites": [["Sr", "4a", 0, 0, 0], ["O", "4a", 0, 0, 0.4729], ["O", "8b", 0.1199, 0.1432, 0.6168]], "relaxed_in": "r²SCAN", "starting_structure": "a calculated one, made by putting other elements into a structure from the Materials Project or the Crystallography Open Database and relaxing it with the learned potential PET-OMat"}, "ground_state": {"method": "r²SCAN", "program": "dft", "energy_above_hull_meV_per_atom": 71, "magnetic_order": "none"}, "notes_on_the_results": {"notes": ["The electrons' response keeps r²SCAN's own gap, which is about 3.1 eV on its k-mesh, though a mesh can miss the band edges. The cell is clamped, as above its acoustic resonances, so the part that a piezoelectric strain adds is left out.", "The product n³r is largest for about the same light and field as r."]}, "run_times": {"this_property": ["r²SCAN DFPT Raman tensors and χ⁽²⁾ with their ground state (8 atoms, 100 k-points, further k-points of its own for the field's response): 17 s on 16 vCPUs (AMD EPYC).", "r²SCAN DFPT Γ-point phonons, permittivity and Born charges with their ground state (8 atoms, 128 k-points, further k-points of its own for the field's response): 54 s on 4 vCPUs (Intel Xeon 6975P-C).", "Together these used 8.1 vCPU-minutes."]}}